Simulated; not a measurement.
{"formula": "CrO2F2", "space_group": "P2_1/c", "property": "lattice thermal conductivity", "of": {"temperature_K": 300}, "method": {"name": "the phonons' Boltzmann equation with three-phonon, four-phonon and isotope scattering, and wave-like tunnelling between branches, on forces from r²SCAN+rVV10", "program": "The DFT code, phono3py 4.13 and FourPhonon 1.3, with our own scripts for the force constants", "known_error": "Our test against measurement left out runs that failed such a check."}, "notes": ["An element's sites are numbered in the order in which the structure lists them.", "Wavevectors q are in the reciprocal axes of the conventional cell.", "The remaining notes are on the crystal's structure and ground state.", "In a chromate or an alkali metal's vanadate, the gap in r²SCAN+rVV10 can be too wide, as four were by 15 to 23% in our tests."], "caution": "Some of these results are doubtful; see the notes after them.", "values": {"conductivity_W_per_m_K": null}, "structure": {"cell": {"a": 5.717, "b": 4.853, "c": 8.823, "beta": 93.06}, "sites": [["Cr", "4e", 0.1924, 0.0574, 0.3749], ["O", "4e", 0.305, 0.1755, 0.9409], ["O", "4e", 0.3969, 0.6126, 0.8134], ["F", "4e", 0.0457, 0.1759, 0.2056], ["F", "4e", 0.1527, 0.6398, 0.0474]], "relaxed_in": "r²SCAN+rVV10", "starting_structure": "a measured one from the Crystallography Open Database"}, "ground_state": {"method": "r²SCAN+rVV10", "program": "dft", "energy_above_hull_meV_per_atom": 115, "magnetic_order": "none"}, "notes_on_the_results": {"notes": ["The conductivity isn't settled, since much of the heat would pass by tunnelling between modes, which this method overestimates in a crystal of weakly bound layers, chains or molecules.", "The solution itself came to 0.92 W/(m K), as a mean over directions. That and the figures below may be far off, and count as no values. The force constants were fitted to the forces in 70 randomly displaced supercells, with Born charges found by perturbation theory with r²SCAN.", "By direction, the solution came to 0.68 W/(m K) along a, 0.91 along b and 1.16 along c. The lowest isn't settled, since much of it is tunnelling between modes, which this method overestimates across weakly bound layers or chains.", "The heat capacity is 2.49 MJ/(m³ K). In displacements as large as classical thermal motion's, the cubic forces are 14% of the harmonic ones. The strongest bonds set that figure, which says little of a loosely held atom. Over all the modes, most of which carry little heat, the phonons' widths are on average 6.0% of their frequencies, and would be 3.7% without four-phonon scattering. Four-phonon collisions make 21% of the scattering of those that carry the heat.", "Half of the heat is carried by phonons below 47 cm⁻¹, and nine tenths below 266, in a spectrum that reaches 1108 and whose widest gap runs from 718 to 1062. Half is carried by free paths of over 4.7 nm, in modes that hold 1.3% of the heat capacity. Half is carried by phonons that are faster than 1.9 km/s, and half by those that live longer than 2.3 ps. These medians follow whichever modes still carry the heat, so more scattering can raise them.", "By frequency, in steps of 50 cm⁻¹ from zero, the shares of the heat are 55, 29, 4, 2, 0, 3, 3 and 0%, with 5% above 400. By branch, counted from the lowest at each wavevector, the first 6 carry 20, 21, 26, 6, 7 and 2%, and the other 54 together 18%.", "These are the 8 modes with the largest shares of the heat on this mesh of 315 wavevectors, each with its number of equivalent wavevectors, its frequency, speed and lifetime, and their joint share: branch 3 at q = (0, 0, 1/5), ×2, 34 cm⁻¹, 4.3 km/s, 9.8 ps, 5.4%; branch 3 at q = (0, 1/9, 1/5), ×4, 39 cm⁻¹, 3.6 km/s, 4.0 ps, 2.7%; branch 3 at q = (0, 1/9, 0), ×2, 24 cm⁻¹, 3.0 km/s, 9.0 ps, 2.4%; branch 1 at q = (1/7, 0, 0), ×2, 18 cm⁻¹, 2.1 km/s, 11 ps, 1.7%; branch 2 at q = (0, 1/9, 1/5), ×4, 26 cm⁻¹, 2.3 km/s, 5.9 ps, 1.7%; branch 3 at q = (1/7, 0, 0), ×2, 24 cm⁻¹, 2.8 km/s, 6.1 ps, 1.6%; branch 3 at q = (1/7, 1/9, 0), ×4, 36 cm⁻¹, 2.9 km/s, 3.0 ps, 1.4%; branch 1 at q = (0, 1/9, 0), ×2, 15 cm⁻¹, 2.0 km/s, 11 ps, 1.3%. The modes nearest Γ also stand for the longer waves that the mesh misses, so their shares, and those of the lowest frequencies, depend on the mesh. The four-phonon rates are sampled at random, so the lifetime and share of a mode that is scattered mostly that way can be far off.", "It would be 23% higher without four-phonon scattering, the same with one isotope of each element, and the same by relaxation times. Tunnelling between modes gives 30% of it, or 0.27 W/(m K), which is left out of the shares of the heat above. Our own correction for the longest sound waves, which phono3py's mesh samples poorly, gives 10% of the conductivity. In grains of 100 nm, whose walls scatter every phonon, it is 0.86 W/(m K), or 93% as much. Of the heat in those grains, tunnelling aside, half is carried below 49 cm⁻¹ and nine tenths below 278, and the lowest three branches carry 65%. Tunnelling isn't calculated again for the mean values without four-phonon scattering, with one isotope of each element and in grains, but is held at 0.27 W/(m K).", "By the fitted force constants, the lowest optical mode at Γ is 52 cm⁻¹, moving the atoms mostly along b, with 49% of its kinetic energy on O (31% on O2 and 18% on O1), 29% on Cr and 22% on F (19% on F1); and the lowest mode of the waves that double the cell, at q = (0, 0, 1/2), is 38 cm⁻¹, moving the atoms mostly along b, with 40% of its kinetic energy on Cr, 33% on O (17% on O2 and 16% on O1) and 27% on F (16% on F1 and 11% on F2). Under 40 cm⁻¹ the fit can be off by tens of cm⁻¹, and can hide a weak instability.", "At 300 K its phonons are strongly damped. Heat then also shifts their frequencies, which is left out, and can change the value by a third or more. The widths and the four-phonon share may be too high, and the conductivity too low, since the crystal has stiff bonds, with phonons up to 1108 cm⁻¹, and where such bonds swing, as in a molecular ion, this method can overstate four-phonon scattering.", "A separate calculation of its harmonic spectrum, by frozen waves, found no imaginary mode at its own wavevectors.", "The remaining notes are on the crystal's structure and ground state.", "Started from a learned potential's guess instead, DFT relaxes the crystal into another form, with space group P2_1/c and 13.88 Å³ per atom, which is 10 meV per atom lower, and which the energy above the hull doesn't count."]}, "run_times": {"this_property": ["Drawing of randomly displaced supercells: 2 s on 4 vCPUs (Intel Xeon).", "r²SCAN+rVV10 single point, 74 runs: from 9 s (60 atoms, 2×2×2 k-mesh) to 27 s (100 atoms, 2×2×2 k-mesh) on 16 vCPUs (AMD EPYC), summing to 19 min.", "r²SCAN DFPT permittivity and Born charges with their ground state (20 atoms, 64 k-points, further k-points of its own for the field's response): 16 s on 16 vCPUs (AMD EPYC).", "phono3py and FourPhonon, phonon Boltzmann transport with three-phonon scattering and randomly sampled four-phonon processes, after a fit of force constants to given forces (20 atoms, 315 three-phonon q-points): 5.0 min on 16 vCPUs (AMD EPYC).", "Together these used 6.4 vCPU-hours."]}}